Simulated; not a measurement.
{"step": "SiCl2SiCl3* → SiCl3* + SiCl2*", "face": "tetragonal MoSi₂(112)", "about": "Part of a network of reactions for the thermal atomic layer deposition of MoSi2 on itself. The slab was cut from the crystal at rev-vdW-DF2's lattice (a = 3.215, c = 7.867 Å), and is 8.3 Å thick, with its lowest 57% of atoms held and Si outermost. In rev-vdW-DF2 it had the lowest surface energy of 19 endings of 9 low-index faces that aren't polar, each in its smallest cell, at chemical potentials midway between those of the film's equilibria with its two neighbouring solids. In rev-vdW-DF2's tests of this slab with Cl, CO and an adatom, a finer k-mesh than the energies' moved an energy of adsorption by up to 0.02 eV (1.8%), a wider cell (where the site was the same) by 0.03 eV (2.3%), and more held layers by 0.09 eV (7.4%), where the percentages are of those energies' mean size. Its outer atoms shift off their symmetric places, in patterns that lie within 0.02 eV a cell of one another. The film is taken to be this form of the crystal, though it may grow in another, or be amorphous.", "method": "Plane-wave PAW DFT in our DFT code. rev-vdW-DF2 made the structures and vibrations, from starts that learned potentials proposed, and r²SCAN+rVV10, optB88-vdW and RPBE are single points on those structures. optB88-vdW is close kin to rev-vdW-DF2, so their agreement shows little, and RPBE has no dispersion, so it binds large fragments too weakly. A star marks what is adsorbed. Each fragment is alone in its cell on a clean face, where a film that grows is crowded and rough. Energies are electronic, with no zero-point energy unless they say so. The slab is Mo24Si60, with its lowest 48 atoms held, in a cell of 1.24 nm² by 27.5 Å, with a dipole correction. Its k-mesh is 2×2 shifted for structures and 3×3 for energies, which are extrapolated from a Gaussian smearing of 0.2 eV. Each energy had a search for lower electronic states. rev-vdW-DF2's also tested for a magnet, and the other methods have spin only where it found one. Wavenumbers are with the slab held still, so by the reduced mass the stretch of a bond to one of its atoms is too low, by up to about half where that atom is much the lighter. Reactants and products are each at their lowest found, and apart, from runs that aren't among those timed here. Atoms count as bonded within 1.22 times the sum of their covalent radii plus 0.1 Å, and hollows of different stacking aren't told apart.", "search": "The learned potential PET-MAD began 18 scans and 40 guesses with the bonds half made, and refined the lowest, which it also tried at 24 other places. Another learned potential climbed from 32 copies of the lowest tops. DFT tried 1 of the lowest paths, and a lower one may exist. Moves between sites and conformers are taken to be faster than the step. One calculator jumped between all these structures, which is the likely cause of any warning on its trajectory's energy.", "known_errors": ["Against 15 barriers of small molecules on Ru, Rh, Ir and NiAl, derived from measurements (three are those of functionals that match molecular beams, one of them RPBE), the mean absolute error was 0.41 eV (46% of the mean size) in rev-vdW-DF2, 0.50 (55%) in r²SCAN+rVV10, 0.35 (39%) in optB88-vdW and 0.16 (18%) in RPBE. On average rev-vdW-DF2 put the 7 from the gas 0.56 eV (77%) too low, the 5 splittings on the surface 0.29 eV (31%) too low and the 3 recombinations 0.28 eV (22%) too high. In rev-vdW-DF2, 29 differences between them of over 0.2 eV (0.87 on average) were 58% off, and 86% had the right sign. So rev-vdW-DF2 missed our pass mark (0.2 eV and 25%, with differences under 50% off and 85% right in sign). RPBE met it. Trends between faces are barely tested. No measured case had a halogen, a precursor or a large ligand, or was on Mo or a silicide.", "A random 162 steps were searched again on PET-MAD alone, about three times as hard and from another seed. In rev-vdW-DF2 its top was over 0.1 eV lower (about 14% of a typical barrier) in 24, and that much higher in 11. Only 10 of the lower ones were converged saddles that lead to the products, and those were at most 0.5 eV lower.", "As a test of the program alone, VASP made r²SCAN+rVV10 single points on the same structures for 1099 steps of smaller fragments without spin. Its barriers differed from our DFT code's by a mean 0.004 eV (0.6% of their mean size), and by at most 0.03."], "outcome": "On the lowest proposed path DFT couldn't converge this step's saddle, so the barrier is only an estimate, which may be too high or too low. The top is no stationary point: DFT relaxed it with its reacting coordinates held where PET-MAD's path was highest, and with springs on any other bond within the adsorbate that was about to part. ", "reaction_energy_eV": {"rev-vdW-DF2": -0.51, "r²SCAN+rVV10": -0.58, "optB88-vdW": -0.43, "RPBE": -0.37, "range": "0.21 eV, 44% of their mean size (0.15 eV without RPBE)", "signs": "agree"}, "in_rev-vdW-DF2": {"apart": {"SiCl2SiCl3*": "Si to 1 Si", "SiCl3*": "Si to 1 Si", "SiCl2*": "Si to 1 Mo and 1 Si"}, "at_the_top": {"bonds_to_the_slab_Å": {"Si2–Mo(s)": [2.5], "Si2–Si(s)": [2.73, 2.84], "Si4–Si(s)": [2.61]}, "own_bonds_Å": {"Cl1–Si2": 2.11, "Si2–Cl3": 2.1, "Si2–Si4": 2.7, "Si4–Cl5": 2.1, "Si4–Cl6": 2.08, "Si4–Cl7": 2.08}, "bader_charge_e": -0.4, "bader_charges_e": {"Cl1": -0.72, "Si2": 1.3, "Cl3": -0.72, "Si4": 1.89, "Cl5": -0.73, "Cl6": -0.73, "Cl7": -0.7}, "work_function_eV": {"clean": 4.58, "with_it": 5.25}, "d_band_centre_of_the_bonded_atoms_when_clean_eV": -0.28, "largest_move_of_a_slab_atom_Å": 0.26, "wavenumbers_cm-1": "44i 27 33 40 58 84 96 104 118 130 133 156 182 189 212 248 428 455 481 502 514", "structure_Å": "Cl1 0.00 0.00 2.48; Si2 -0.68 1.71 1.44; Cl3 -2.28 2.45 2.57; Si4 1.12 3.33 2.63; Cl5 3.21 3.20 2.71; Cl6 0.55 5.33 2.66; Cl7 0.62 2.67 4.53; Mo(s) -0.78 1.70 -1.06; Si(s) 1.23 3.06 0.03; Si(s) -2.25 -0.12 -0.05"}}, "run_times": ["a search for a fragment's poses with the learned potential PET-MAD (91 atoms): 530 s on 16 vCPUs (AMD EPYC).", "a search for a step's saddles with the learned potential PET-MAD (91 atoms): 1,853 s on 16 vCPUs (AMD EPYC).", "rev-vdW-DF2 search for a saddle and its ends in our DFT code, with the learned potential PET-MAD choosing the steps (91 atoms): 1,094 s on 16 vCPUs (AMD EPYC).", "rev-vdW-DF2 relaxation of a slab in our DFT code (84 atoms): 23 s on 16 vCPUs (AMD EPYC).", "rev-vdW-DF2 single point on a slab in our DFT code, with a search for lower electronic states, 3 runs (84 to 91 atoms): 18 to 282 s each on 16 vCPUs (AMD EPYC).", "r²SCAN+rVV10 single point on a slab in our DFT code, with a search for lower electronic states, 2 runs (84 to 91 atoms): 123 to 183 s each on 16 vCPUs (AMD EPYC).", "optB88-vdW single point on a slab in our DFT code, with a search for lower electronic states, 2 runs (84 to 91 atoms): 34 to 63 s each on 16 vCPUs (AMD EPYC).", "RPBE single point on a slab in our DFT code, with a search for lower electronic states, 2 runs (84 to 91 atoms): 23 to 45 s each on 16 vCPUs (AMD EPYC).", "searches for saddles and their ends with a learned potential, and not DFT (91 atoms): 35 s on one shared H100.", "rev-vdW-DF2 force constants of an adsorbate by finite differences in our DFT code, 2 runs (91 atoms): 322 to 467 s each on 16 vCPUs (AMD EPYC)."]}